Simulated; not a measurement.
{"property": "binding energies and charge levels of a defect pair", "host": "α-quartz SiO₂", "formula": "SiO2", "space_group": "P3_221", "defect": "Ge on a site of Si next to S on a site of O", "symbol": "Ge_Si–S_O", "method": "The defects' values and the gaps are calculated by DFT, and not measured. The main ones are the hybrid HSE06's, with PBE0's and r²SCAN's beside them where those were obtained. The program is the DFT code, a plane-wave PAW code, at 420 eV, with one mean-value k-point in each supercell. In every functional the cell is held at r²SCAN's lattice, and the host's sites and the distances between them are r²SCAN's. At each charge r²SCAN relaxed many starts in the small cell (sites, bonds made or broken, spins and random moves), and the best of those in the main cell. HSE06 then relaxed the best few at the charges that might be stable, with further starts where a carrier might settle on one atom. PBE0, whose gap is wider, relaxed HSE06's lowest states again. Charged cells have Kumagai and Oba's correction (Phys. Rev. B 89, 195205), by our own code, with the static permittivity. Band edges are the perfect crystal's in the same functional, a hybrid's from a coarse mesh plus r²SCAN's change to a fine one, and they aren't shifted to the measured gap. As a check of the size, r²SCAN's lowest structures were relaxed again in the large cell. There is no spin–orbit coupling, dispersion term or vibrational energy. Each run's spin is collinear and fixed. Open shells with no net spin were tried only on dangling bonds in a covalent crystal, or where some moments had turned over by themselves. Holes on separate anions were mostly tried only with parallel spins, so their net spin is undecided.", "known_error": "Against 60 measured levels of pairs, most of them in Si and none a deep one in an oxide, this method's HSE06 missed by 0.09 eV on average and by at most 0.42, so close levels or spins may be in the wrong order, and 14 of the 60 came out metastable or at or beyond a band's edge. Against 18 measured binding energies HSE06 missed by 0.21 eV on average and by at most 0.74, nearly always binding too strongly. Other functionals' values weren't checked against measurements. Levels in wide-gap oxides and nitrides are probably less sure, since they move with the share of exact exchange. The large cell moved about 95% of r²SCAN's levels and bindings by 0.09 eV or less, though it tends to move a layered host's further. Searching 61 defects again, with three times the random moves, found a lower state in HSE06 for 5 of them, by 0.2 to 0.5 eV, and at 7 of 183 stable charges.", "definitions": "The two parts are nearest neighbours of their kinds of site, and an interstitial lies beside its partner or on an atom beside it. A binding energy is the separate parts' energy less the pair's, so it's positive where they attract. At a fixed charge the parts share it in the cheapest way that their counted states allow, which may leave a hole (h⁺) or an electron (e⁻) to the crystal. At a given Fermi level each has its own stable charge, and electrons come and go at that level. A neutral defect is the lowest of its neutral state and its charged ones with their carriers given to the crystal, at the band's edge or self-trapped. Each charge has the lowest sites, shape and spin that were found for it, so a level may join states on unlike sites. Levels are thermodynamic. Stable charges, structures and unlabelled values are HSE06's. A level at or just beyond an edge is of a localised state, and may lie inside the real gap, above all where HSE06's is too narrow. Another functional's values are for the same charges, from its own valence band, and may lie outside its own gap. They're left out where no such state was obtained in it, or its lowest isn't counted. A state isn't counted if a carrier has over 30% of its weight spread on the far half of the atoms, so shallow, hydrogen-like levels are missing, and such a donor or acceptor shows as charged across the gap. Nor is one in which the host breaks down at an extreme charge, by joining its anions with more holes than the parts bring or by further atoms leaving their sites, though most that have a milder charge's shape do count, as do most pairs with v_O at +2. Such states weren't searched in full. A state's energy is its cell's less the perfect cell's, with its electrons exchanged at the valence band's top and no reservoir for its atoms. Its nearest atoms are in Å from its middle. An atom's moment is the spin in its share of the cell, which can be a neighbour's dangling bond's. A small v is a vacancy.", "notes_with_values_in_HSE06_unless_they_name_another_method": ["Some of these results are doubtful; see the notes after them."], "band_gap_eV": {"HSE06": 7.78, "PBE0": 8.55, "r2SCAN": 6.6}, "binding_energies": {"at_fixed_charge": [{"reaction": "Ge_Si(0) + S_O(+2) + h⁺ → Ge_Si–S_O(+3)", "doubt": "Undecided, since in HSE06 it would move by -0.5 eV with the rearranged states that aren't counted.", "binding_eV": {"HSE06": 1.34}}, {"reaction": "Ge_Si(0) + S_O(+1) → Ge_Si–S_O(+1)", "binding_eV": {"HSE06": 0.45, "PBE0": 0.45, "r2SCAN": 0.48, "r2SCAN_in_the_large_cell": 0.48}}, {"reaction": "Ge_Si(0) + S_O(0) → Ge_Si–S_O(0)", "binding_eV": {"HSE06": 0.66, "PBE0": 0.67, "r2SCAN": 0.67, "r2SCAN_in_the_large_cell": 0.68}}, {"reaction": "Ge_Si(-1) + S_O(0) → Ge_Si–S_O(-1)", "binding_eV": {"HSE06": 1.03, "PBE0": 1.03, "r2SCAN": 1.01, "r2SCAN_in_the_large_cell": 1.01}}, {"reaction": "Ge_Si(-1) + S_O(0) + e⁻ → Ge_Si–S_O(-2)", "doubt": "Undecided, since in HSE06 it would move by +0.4 eV with the rearranged states that aren't counted.", "binding_eV": {"HSE06": 1.92}}], "by_fermi_level_in_HSE06": [{"fermi_level": "the valence band's top", "reaction": "Ge_Si(0) + S_O(+2) → Ge_Si–S_O(+3) + e⁻", "doubt": "Undecided, since in HSE06 it would move by -0.5 eV with the rearranged states that aren't counted.", "binding_eV": {"HSE06": 1.34}}, {"fermi_level": "mid-gap", "reaction": "Ge_Si(0) + S_O(0) → Ge_Si–S_O(0)", "binding_eV": {"HSE06": 0.66}}, {"fermi_level": "the conduction band's bottom", "reaction": "Ge_Si(-1) + S_O(0) + e⁻ → Ge_Si–S_O(-2)", "doubt": "Undecided, since in HSE06 it would move by +0.4 eV with the rearranged states that aren't counted.", "binding_eV": {"HSE06": 1.92}}], "between_neutral_defects_in_HSE06": {"binding_eV": {"HSE06": 0.66}, "with_their_carriers_in_the_crystal": []}}, "stable_charges_in_HSE06": [3, 1, 0, -1, -2], "charge_transition_levels": [{"transition": "(+3/+1)", "above_valence_band_eV": {"HSE06": 0.47, "PBE0": 0.86, "r2SCAN": -0.48, "r2SCAN_in_the_large_cell": -0.52}, "below_conduction_band_in_HSE06_eV": 7.32}, {"transition": "(+1/0)", "above_valence_band_eV": {"HSE06": 1.33, "PBE0": 1.72, "r2SCAN": 0.58, "r2SCAN_in_the_large_cell": 0.57}, "below_conduction_band_in_HSE06_eV": 6.45}, {"transition": "(0/-1)", "above_valence_band_eV": {"HSE06": 6.84, "PBE0": 7.24, "r2SCAN": 5.86, "r2SCAN_in_the_large_cell": 5.87}, "below_conduction_band_in_HSE06_eV": 0.94}, {"transition": "(-1/-2)", "above_valence_band_eV": {"HSE06": 6.9, "PBE0": 7.28, "r2SCAN": 6.01, "r2SCAN_in_the_large_cell": 5.89}, "below_conduction_band_in_HSE06_eV": 0.89}], "levels_of_metastable_charges_between": [{"transition": "(+3/+2)", "above_valence_band_eV": {"HSE06": 0.61, "r2SCAN": -0.27}, "below_conduction_band_in_HSE06_eV": 7.17}, {"transition": "(+2/+1)", "above_valence_band_eV": {"HSE06": 0.32, "r2SCAN": -0.68}, "below_conduction_band_in_HSE06_eV": 7.46}], "parts_alone": {"Ge_Si": {"stable_charges_in_HSE06": [0, -1], "charge_transition_levels": [{"transition": "(0/-1)", "above_valence_band_eV": {"HSE06": 7.2, "PBE0": 7.6, "r2SCAN": 6.19, "r2SCAN_in_the_large_cell": 6.2}, "below_conduction_band_in_HSE06_eV": 0.58}]}, "S_O": {"stable_charges_in_HSE06": [2, 1, 0], "charge_transition_levels": [{"transition": "(+2/+1)", "above_valence_band_eV": {"HSE06": 0.05, "PBE0": 0.44, "r2SCAN": -0.95, "r2SCAN_in_the_large_cell": -1.18}, "below_conduction_band_in_HSE06_eV": 7.74}, {"transition": "(+1/0)", "above_valence_band_eV": {"HSE06": 1.55, "PBE0": 1.94, "r2SCAN": 0.78, "r2SCAN_in_the_large_cell": 0.77}, "below_conduction_band_in_HSE06_eV": 6.23}], "levels_at_or_just_beyond_an_edge_in_HSE06": [{"transition": "(0/-1)", "above_valence_band_eV": {"HSE06": 8.1, "PBE0": 8.5, "r2SCAN": 7.15, "r2SCAN_in_the_large_cell": 7.15}, "below_conduction_band_in_HSE06_eV": -0.31, "below_conduction_band_in_PBE0_eV": 0.05}]}}, "states": [{"method": "HSE06", "charge": 5, "stable_for_fermi_levels_eV": null, "net_spin_μB": 1, "structure": "One S lies between the sites, with 2 O at 1.49 to 1.65 Å. One Ge lies between the sites, with 4 O at 1.67 to 1.89 Å. A 2-fold site of O is empty, 1.71 Å from the S and 3.36 Å from the Ge. A 4-fold site of Si is empty, 2.25 Å from the S and 2.14 Å from the Ge. The two empty sites are 1.62 Å apart. Those two atoms are 4.35 Å apart. Its largest moments, in μB, are 0.64 on S and 0.20 on O.", "energy_eV": {"HSE06": -3990.736}, "of_which_Kumagai_Oba_correction_eV": 8.855}, {"method": "HSE06", "charge": 4, "stable_for_fermi_levels_eV": null, "net_spin_μB": 0, "structure": "One S lies between the sites, with 3 O at 1.50 to 1.78 Å. One Ge lies between the sites, with 3 O at 1.72 to 2.01 Å and 1 Si at 2.52 Å. A 4-fold site of Si is empty, 1.87 Å from the S and 2.20 Å from the Ge. A 2-fold site of O is empty, 3.13 Å from the S and 1.53 Å from the Ge. The two empty sites are 1.62 Å apart. Those two atoms are 4.06 Å apart.", "energy_eV": {"HSE06": -3992.056}, "of_which_Kumagai_Oba_correction_eV": 5.9}, {"method": "HSE06", "charge": 3, "stable_for_fermi_levels_eV": [0.0, 0.47], "net_spin_μB": 1, "structure": "One S lies between the sites, with 2 O at 1.54 Å. One Ge lies between the sites, with 3 O at 1.72 to 2.00 Å and 1 Si at 2.51 Å. A 4-fold site of Si is empty, 1.44 Å from the S and 2.23 Å from the Ge. A 2-fold site of O is empty, 2.83 Å from the S and 1.60 Å from the Ge. The two empty sites are 1.62 Å apart. Those two atoms are 3.67 Å apart. Its largest moments, in μB, are 0.63 on S, 0.15 on O and 0.15 on O.", "energy_eV": {"HSE06": -3992.231}, "of_which_Kumagai_Oba_correction_eV": 3.477, "nearest_atoms": ["S 1.23 1.42 -0.50", "Ge -0.95 -1.49 -0.05", "O 1.31 0.47 0.71", "O -0.29 1.56 -0.73", "O 0.12 -1.23 -1.36", "Si -2.30 -0.07 1.52", "O -0.73 -3.42 0.43", "O -2.45 -2.48 -0.93", "O -1.61 0.98 2.45"]}, {"method": "HSE06", "charge": 2, "stable_for_fermi_levels_eV": null, "net_spin_μB": 0, "structure": "One Ge lies between the sites, with 3 O at 1.69 to 1.92 Å and 1 S at 2.28 Å. One S lies between the sites, with 1 O at 1.60 Å, 1 Ge at 2.28 Å and 1 Si at 2.28 Å. A 4-fold site of Si is empty, 1.34 Å from the Ge and 1.44 Å from the S. A 2-fold site of O is empty, 1.79 Å from the Ge and 1.15 Å from the S. The two empty sites are 1.61 Å apart. Those two atoms are 2.28 Å apart.", "energy_eV": {"HSE06": -3991.621}, "of_which_Kumagai_Oba_correction_eV": 1.662}, {"method": "HSE06", "charge": 1, "stable_for_fermi_levels_eV": [0.47, 1.33], "net_spin_μB": 1, "structure": "One Ge lies on a 4-fold site of Si, with 3 O at 1.70 to 1.72 Å and 1 S at 2.25 Å. One S lies 0.69 Å from a 2-fold site of O, with 1 Si at 2.18 Å, 1 Ge at 2.25 Å and 1 O at 2.82 Å. Those two atoms are 2.25 Å apart. Its largest moments, in μB, are 0.83 on S.", "energy_eV": {"HSE06": -3991.298}, "of_which_Kumagai_Oba_correction_eV": 0.49, "nearest_atoms": ["Ge 0.55 0.63 -0.76", "S -0.55 -0.63 0.76", "O -0.24 2.08 -1.16", "O 2.04 0.90 0.02", "O 0.50 -0.51 -2.05", "Si -2.44 0.31 1.30"], "next_state_found": {"method": "HSE06", "higher_by_eV": {"HSE06": 0.07}, "net_spin_μB": 1, "structure": "One S lies 0.68 Å from a 2-fold site of O, with 1 Si at 2.19 Å and 1 Ge at 2.23 Å. One Ge lies on a 4-fold site of Si, with 3 O at 1.70 to 1.71 Å and 1 S at 2.23 Å. Those two atoms are 2.23 Å apart. Its largest moments, in μB, are 0.83 on S."}}, {"method": "HSE06", "charge": 0, "stable_for_fermi_levels_eV": [1.33, 6.84], "net_spin_μB": 0, "structure": "One Ge lies on a 4-fold site of Si, with 3 O at 1.72 to 1.74 Å and 1 S at 2.14 Å. One S lies 0.68 Å from a 2-fold site of O, with 1 Si at 2.08 Å and 1 Ge at 2.14 Å. Those two atoms are 2.14 Å apart.", "energy_eV": {"HSE06": -3989.963}, "of_which_Kumagai_Oba_correction_eV": 0, "nearest_atoms": ["Ge 0.52 0.60 -0.72", "S -0.52 -0.60 0.72", "O -0.17 2.10 -1.19", "O 2.11 0.89 -0.08", "O 0.63 -0.39 -2.15", "Si -2.31 0.33 1.23"], "next_state_found": {"method": "HSE06", "higher_by_eV": {"HSE06": 0.09}, "net_spin_μB": 0, "structure": "One S lies 0.70 Å from a 2-fold site of O, with 1 Si at 2.09 Å and 1 Ge at 2.12 Å. One Ge lies on a 4-fold site of Si, with 3 O at 1.73 Å and 1 S at 2.12 Å. Those two atoms are 2.12 Å apart."}}, {"method": "HSE06", "charge": -1, "stable_for_fermi_levels_eV": [6.84, 6.9], "net_spin_μB": 1, "structure": "One Ge lies on a 4-fold site of Si, with 3 O at 1.81 to 1.85 Å and 1 S at 2.39 Å. One S lies 0.93 Å from a 2-fold site of O, with 1 Si at 2.04 Å and 1 Ge at 2.39 Å. Those two atoms are 2.39 Å apart. Its largest moments, in μB, are 0.40 on Ge, 0.30 on S and 0.15 on O.", "energy_eV": {"HSE06": -3983.125}, "of_which_Kumagai_Oba_correction_eV": 0.231, "nearest_atoms": ["Ge 0.47 0.80 0.75", "S -0.47 -0.80 -0.75", "O -0.32 2.32 0.16", "O -0.68 0.37 2.09", "O 1.81 1.52 1.80", "Si 1.30 -1.72 -1.12", "O 0.88 -3.15 -1.76"], "next_state_found": {"method": "HSE06", "higher_by_eV": {"HSE06": 0.05}, "net_spin_μB": 1, "structure": "One Ge lies on a 4-fold site of Si, with 3 O at 1.81 to 1.84 Å and 1 S at 2.38 Å. One S lies 0.90 Å from a 2-fold site of O, with 1 Si at 2.04 Å and 1 Ge at 2.38 Å. Those two atoms are 2.38 Å apart. Its largest moments, in μB, are 0.40 on Ge, 0.30 on S and 0.16 on O."}}, {"method": "HSE06", "charge": -2, "stable_for_fermi_levels_eV": [6.9, 7.78], "net_spin_μB": 0, "structure": "One Ge lies between the sites, with 3 O at 1.80 to 1.88 Å. One S lies 0.80 Å from a 2-fold site of O, with 1 Si at 1.96 Å. A 4-fold site of Si is empty, 1.54 Å from the Ge and 2.01 Å from the S. Those two atoms are 3.52 Å apart.", "energy_eV": {"HSE06": -3976.229}, "of_which_Kumagai_Oba_correction_eV": 1.191, "nearest_atoms": ["Ge 0.09 -1.55 0.64", "S -0.01 1.74 -0.61", "O -1.25 -0.42 1.04", "O -0.06 -1.46 -1.21", "O 1.52 -0.34 0.75", "Si -1.52 1.97 -1.85"], "next_state_found": {"method": "HSE06", "higher_by_eV": {"HSE06": 0.06}, "net_spin_μB": 0, "structure": "One Ge lies between the sites, with 3 O at 1.83 to 1.89 Å. One S lies 0.78 Å from a 2-fold site of O, with 1 Si at 1.96 Å. A 4-fold site of Si is empty, 1.47 Å from the Ge and 2.07 Å from the S. Those two atoms are 3.51 Å apart."}}, {"method": "HSE06", "charge": -3, "stable_for_fermi_levels_eV": null, "net_spin_μB": 1, "structure": "One Ge lies 0.38 Å from a 4-fold site of Si, with 3 O at 1.86 to 1.89 Å and 1 Si at 2.61 Å. One S lies between the sites, with 3 Si at 2.17 to 2.74 Å, 2 O at 2.60 to 2.73 Å and 1 Ge at 2.74 Å. A 2-fold site of O is empty, 1.27 Å from the Ge and 1.97 Å from the S. Those two atoms are 2.74 Å apart. Its largest moments, in μB, are 0.38 on Si, 0.22 on Ge and 0.10 on O.", "energy_eV": {"HSE06": -3967.209}, "of_which_Kumagai_Oba_correction_eV": 2.584}], "search": {"charges_tried": [-4, -3, -2, -1, 0, 1, 2, 3, 4, 5, 6], "r2SCAN_relaxations_in_the_small_cell": 688, "r2SCAN_relaxations_in_the_main_cell": 90, "HSE06_relaxations": 40}, "host_crystal": {"lattice": "relaxed in r²SCAN", "primitive_cell_Å": ["4.9208 0.0000 0.0000", "-2.4604 4.2615 0.0000", "0.0000 0.0000 5.4165"], "atoms_Å": ["Si 2.3079 0.0000 3.6110", "Si -1.1539 1.9987 1.8055", "Si 1.3064 2.2628 0.0000", "O -1.0889 3.1153 2.9720", "O 0.3069 1.7608 1.1665", "O 0.7820 3.6469 4.7775", "O 3.2424 0.6146 2.4444", "O 1.3715 1.1462 4.2499", "O 2.7673 2.5007 0.6389"], "static_permittivity_in_r2SCAN_xx_yy_zz": [4.4, 4.4, 4.6], "supercells": {"small": {"atoms": 72, "nearest_image_Å": 10.1}, "main": {"atoms": 144, "nearest_image_Å": 13, "matrix": [[-2, 1, 0], [-2, -3, 0], [2, 1, 2]], "k_point": [0.23, -0.23, -0.25]}, "large": {"atoms": 288, "nearest_image_Å": 16.9}}}, "notes_on_the_results": {"notes_with_values_in_HSE06_unless_they_name_another_method": ["Ge_Si–S_O(+3) has a charge correction of 3.5 eV, so its energy is less sure.", "Ge_Si–S_O(-2) has a state in which atoms of the host have left their sites, which isn't counted, whether the host or a guest holds the further electrons. It would lie under the more positive charges for a Fermi level above 6.64 eV. The state that is given lies 0.44 eV above it.", "Ge_Si–S_O(+2) has a state in which atoms of the host have joined or left their sites, which isn't counted, whether the host or a guest holds the further holes. It would lie under the less positive charges for a Fermi level below 0.67 eV.", "Ge_Si–S_O(+3) has a state in which atoms of the host have joined or left their sites, which isn't counted, whether the host or a guest holds the further holes. It would lie under the less positive charges for a Fermi level below 0.62 eV. The state that is given lies 0.30 eV above it.", "Ge_Si(-2) has a state in which atoms of the host have left their sites, which isn't counted, whether the host or a guest holds the further electrons. It would lie under the more positive charges for a Fermi level above 6.74 eV.", "S_O(+2) moves, in r²SCAN, by +0.23 eV in the large cell, so its energy isn't converged with the size.", "As the cell gives it, S_O would also take the charge -2 within 0.3 eV of the conduction band. That isn't counted, as those electrons may be the host's own, and so may those of any level as near to that band.", "S_O(-2) has a state in which atoms of the host have left their sites to take the further electrons, which isn't counted. It would lie under the more positive charges for a Fermi level above 7.66 eV.", "S_O(+2) has a state in which atoms of the host have joined or left their sites, which isn't counted, whether the host or a guest holds the further holes. It would lie under the less positive charges for a Fermi level below 0.45 eV. The state that is given lies 0.40 eV above it.", "S_O(+3) has a state in which atoms of the host have joined or left their sites, which isn't counted, whether the host or a guest holds the further holes. It would lie under the less positive charges for a Fermi level below 0.45 eV.", "S_O(+4) has a state in which atoms of the host have joined or left their sites, which isn't counted, whether the host or a guest holds the further holes. It would lie under the less positive charges for a Fermi level below 0.17 eV."]}, "run_times": ["search of many r²SCAN relaxations, four at a time, in the small cell, 13 runs (72 atoms): 497 to 3,295 s each on 16 vCPUs (AMD EPYC, Intel Xeon).", "r²SCAN relaxation, in the main cell, 94 runs: 29 to 378 s each on 8 vCPUs (AMD EPYC, Intel Xeon).", "HSE06 band edges, in the primitive cell (9 atoms): 14 s on 32 vCPUs (AMD EPYC).", "r²SCAN band edges, in the primitive cell, 2 runs (9 atoms): 5 to 16 s each on 32 vCPUs (AMD EPYC).", "HSE06 relaxation, in the main cell, 41 runs: 5 to 22 s each on one H100.", "r²SCAN relaxation, in the large cell: 27 s on 32 vCPUs (AMD EPYC).", "r²SCAN relaxation, in the large cell, 6 runs: 6 to 10 s each on one H100.", "PBE0 relaxation, in the main cell, 7 runs: 5 to 8 s each on one H100.", "PBE0 band edges, in the primitive cell (9 atoms): 12 s on 32 vCPUs (AMD EPYC)."]}